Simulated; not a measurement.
{"formula": "CaZrTi2O7", "space_group": "P-1", "property": "spin–orbit splittings at the band edges", "method": {"name": "r²SCAN with spin–orbit coupling", "program": "dft", "known_error": "In our tests on 11 semiconductors with no atom heavier than tellurium, r²SCAN's split-off energies were typically 5% under the measured ones (in Carrier and Wei, arXiv:cond-mat/0403409), while its gaps are usually too narrow, and its spin splittings have had only one test against measurement (Sakano et al., arXiv:1205.3005)."}, "notes": ["The bands, and so the gap, were made self-consistent with spin–orbit coupling, with no atom moved.", "The crystal has an inversion, which with time reversal keeps every level twofold, so no band's spins are split.", "Coordinates of k are in the reciprocal axes of the conventional cell.", "The remaining notes are on the crystal's structure and ground state.", "In a wide-gap oxide of Ti, V, Nb, Ta, Mo or W, the gap in r²SCAN is typically 0 to 15% below the measured edge of absorption, by our tests."], "structure": {"cell": {"a": 7.208, "b": 7.234, "c": 11.358, "alpha": 81.01, "beta": 80.86, "gamma": 60.6}, "sites": [["Ca", "2i", -0.0001, 0.2545, 0.4901], ["Ca", "2i", 0.2524, -0.0005, 0.9997], ["Zr", "2i", 0.2555, 0.4982, 0.9751], ["Zr", "2i", 0.4981, 0.2566, 0.4733], ["Ti", "2i", 0.0828, 0.9789, 0.753], ["Ti", "2i", 0.1275, 0.3758, 0.7458], ["Ti", "2i", 0.3575, 0.1349, 0.2479], ["Ti", "2i", 0.3736, 0.6297, 0.2516], ["O", "2i", 0.0395, 0.3806, 0.9174], ["O", "2i", 0.0672, 0.7218, 0.2857], ["O", "2i", 0.0778, 0.3386, 0.2821], ["O", "2i", 0.1098, 0.8281, 0.9014], ["O", "2i", 0.1628, 0.894, 0.6037], ["O", "2i", 0.21, 0.3766, 0.5709], ["O", "2i", 0.2447, 0.9454, 0.222], ["O", "2i", 0.2986, 0.0561, 0.7778], ["O", "2i", 0.3396, 0.4256, 0.7915], ["O", "2i", 0.3778, 0.6183, 0.0824], ["O", "2i", 0.3803, 0.2037, 0.0737], ["O", "2i", 0.3791, 0.6245, 0.4206], ["O", "2i", 0.3827, 0.0356, 0.4158], ["O", "2i", 0.4441, 0.3357, 0.2905]], "relaxed_in": "r²SCAN", "starting_structure": "a calculated one from the Materials Project"}, "values": {"r²SCAN_gap_without_the_coupling_eV": 3.43, "r²SCAN_gap_with_the_coupling_eV": 3.42, "valence_top_at": "zone-boundary point k = (0.5, 0.5, 0.5)", "conduction_bottom_at": "near k = (0.58, 0.25, 0.13)", "valence_spin_splitting_meV": 0, "valence_spin_splitting_coefficient_α_eV_Å": 0, "conduction_spin_splitting_meV": 0, "conduction_spin_splitting_coefficient_α_eV_Å": 0}, "ground_state": {"method": "r²SCAN", "program": "dft", "energy_above_hull_meV_per_atom": 0, "magnetic_order": "none"}, "notes_on_the_results": {"notes": ["Without the coupling, neither edge is a threefold level that lies clear of the other bands, so no split-off energy is given."]}, "run_times": {"this_property": ["r²SCAN+SOC single point with band energies (44 atoms, 24 k-points, with a search for the band edges over many further k-points): 73 s on 16 vCPUs (AMD EPYC)."]}}